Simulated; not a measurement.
{"formula": "BaSrMgSbAs", "space_group": "Cmc2_1", "property": "orbital make-up of the electronic states", "method": {"name": "r²SCAN+rVV10, with Löwdin's projections of the states", "program": "our DFT code", "known_error": "In our tests on 61 crystals, our DFT code and VASP agreed within 0.05 eV on a centre and 1 point on a share nine times in ten, but another choice of orbitals often changes a share by 10 to 60% of itself, and typically moves a centre by 0.1 eV, or by 0.3 for an early metal's d and 0.7 for a metal's p."}, "notes": ["Our DFT code projects the states on free atoms' orbitals, made orthogonal by Löwdin's method, and our own script averages over energy, so counts and shares are approximate.", "A shell's centre is the mean energy of the middle 80% of its filled states, over all its element's atoms, and its marks are the means around their 10% and 90% points. Its count includes its share of the bonds, so a formally empty shell has one too.", "Energies are from the valence-band top, and states are counted down to −17 eV. A shell may have gaps between its marks, so its centre is a mean and needn't be a level. Weight in a distant band can pull a mark far out, and the centre too.", "The shares of the highest filled and the lowest empty state are means over any states that are degenerate with them. Those within 0.3 eV can differ, since a flatter band nearby can outweigh that state.", "The rest of the states lies in shells that aren't named, such as most elements' outer s, or in no orbital, as between the atoms. Most metals' empty p shells aren't projected on, so their neighbours' counts and shares take in part of that weight.", "The empty d shells of Ba and Sr are projected on for the shares, and not for the counts.", "The d shells of Ba and Sr are wide enough to take in part of the neighbours' states, so their weight in the filled states can be too high.", "These states are calculated without spin–orbit coupling, which would split Ba 5p and Sb 5p.", "The remaining notes are on the crystal's structure and ground state.", "The gap in r²SCAN+rVV10 is typically 20 to 30% too narrow, by our tests.", "With spin–orbit coupling a gap in r²SCAN+rVV10 is usually too narrow, so it needn't be nearer the real one than the gap without."], "structure": {"cell": {"a": 4.671, "b": 17.313, "c": 8.211}, "sites": [["Ba", "4a", 0, 0.039, 0], ["Sr", "4a", 0, 0.196, 0.322], ["Mg", "4a", 0, 0.4071, 0.1365], ["Sb", "4a", 0, 0.1774, 0.7143], ["As", "4a", 0, 0.4429, 0.8014]], "relaxed_in": "r²SCAN+rVV10", "starting_structure": "a calculated one from the Open Quantum Materials Database"}, "values": {"filled_shells": {"Ba 5p": {"electrons_per_atom": 6.0, "centre_eV": -13.08, "lower_mark_eV": -13.3, "upper_mark_eV": -12.5}, "Sb 5s": {"electrons_per_atom": 1.8, "centre_eV": -8.24, "lower_mark_eV": -8.4, "upper_mark_eV": -7.2}, "Sb 5p": {"electrons_per_atom": 5.0, "centre_eV": -1.24, "lower_mark_eV": -2.7, "upper_mark_eV": -0.5}, "As 4s": {"electrons_per_atom": 1.8, "centre_eV": -9.26, "lower_mark_eV": -9.9, "upper_mark_eV": -8.7}, "As 4p": {"electrons_per_atom": 5.0, "centre_eV": -1.22, "lower_mark_eV": -2.6, "upper_mark_eV": -0.5}}, "shares_within_0.3_eV_of_the_valence_band_top_percent": {"As 4p": 48, "Sb 5p": 35, "Ba 5d": 7, "Sr 4d": 7, "the rest": 3}, "shares_within_0.3_eV_of_the_conduction_band_bottom_percent": {"Ba 5d": 49, "Sr 4d": 34, "As 4p": 5, "Sb 5p": 2, "the rest": 10}, "shares_of_the_highest_filled_state_percent": {"As 4p": 57, "Sb 5p": 30, "Ba 5d": 7, "Sr 4d": 3, "the rest": 3}, "shares_of_the_lowest_empty_state_percent": {"Ba 5d": 49, "Sr 4d": 37, "As 4p": 4, "Sb 5p": 1, "the rest": 9}}, "ground_state": {"method": "r²SCAN+rVV10", "program": "our DFT code", "energy_above_hull_meV_per_atom": 80, "magnetic_order": "none"}, "notes_on_the_results": {"notes": ["The highest energy at which Ba 5p holds most of the states is −12.83 eV, and the next band begins 3.15 eV above that."]}, "run_times": {"this_property": ["Our DFT code, r²SCAN+rVV10 single point with density of states, 2 runs (10 atoms, 108 k-points, 1,008-point k-mesh for the density of states): 90 to 93 s each on 16 vCPUs (Intel Xeon).", "Of these, the runs added for the analysis of the shells (methods run: r²SCAN+rVV10) used 25 vCPU-minutes.", "Of these, the runs added for the analysis of the band edges (methods run: r²SCAN+rVV10) used 24 vCPU-minutes.", "A calculation may also rest on runs that weren't added for it."]}}